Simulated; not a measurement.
{"formula": "Ba2CuO3", "space_group": "Immm", "property": "altermagnetism and spin splitting", "method": {"name": "r²SCAN", "program": "dft", "known_error": "Its classing of a given order agreed with a second analysis for all 137 antiferromagnets in our tests, so it is as sure as the calculated order and structure."}, "notes": ["The remaining notes are on the crystal's structure and ground state.", "r²SCAN can choose the wrong magnetic order, or give one to a crystal that really has none."], "caution": "The crystal's structure or ground state is in some doubt; see the notes after the results.", "structure": {"cell": {"a": 3.802, "b": 4.105, "c": 13.09}, "sites": [["Ba", "4i", 0, 0, 0.3544], ["Cu", "2a", 0, 0, 0], ["O", "2d", 0.5, 0, 0.5], ["O", "4i", 0, 0, 0.1469]], "relaxed_in": "r²SCAN", "starting_structure": "a calculated one from the Materials Project"}, "values": {"is_altermagnet": false, "largest_spin_moment_within_a_sphere_μB": 0.41}, "ground_state": {"method": "r²SCAN", "program": "dft", "energy_above_hull_meV_per_atom": 0, "magnetic_order": "antiferromagnetic"}, "notes_on_the_results": {"notes": ["In the calculated order, spins are opposed in all of the Cu–Cu pairs at 3.80 Å and in all at 4.11 Å. The real crystal's pattern can be another.", "It isn't an altermagnet, since a translation takes one spin's atoms to the other's, which makes the two spins' bands the same at every k-point. None of the orders that were searched is one.", "The remaining notes are on the crystal's structure and ground state.", "Without a U, the gap in r²SCAN of a compound with moments on an open d shell can be several times too narrow."]}}